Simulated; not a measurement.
{"formula": "Ag2Nb(S2)(P2S6)", "space_group": "Pnma", "property": "a calculation that gave no result", "of": "relaxed structure and ground state", "method": {"name": "HSE06", "program": "VASP 6.6.1", "in_general": "The crystal is relaxed with density functional theory in VASP, a plane-wave PAW code, using HSE06, a hybrid functional with a quarter of exact exchange at short range, with spin. DFT starts from a learned potential's guess (PET-MAD or PET-OMat) where that lies near the starting structure, and from the starting structure too where the guess goes far. A few collinear magnetic orders are tried wherever a moment survives, and the relaxation keeps the starting symmetry unless such an order lowers it. All this is at 0 K, for perfectly ordered crystals, without zero-point energy, spin–orbit coupling, a Hubbard U or long-range dispersion forces. VASP gives the energies, forces and stresses, and our own optimiser moves the atoms and the cell, with the stress corrected for the finite cutoff."}, "notes": ["Its times may leave out other runs that it had begun."], "structure": {"relaxed_in": null, "starting_structure": "a measured one from the Crystallography Open Database", "before_relaxation": {"space_group": "Pnma", "cell": {"a": 12.219, "b": 26.372, "c": 6.752}, "sites": [["Ag", "8d", 0.0848, 0.0546, 0.0133], ["Ag", "8d", 0.1493, 0.0437, 0.5078], ["Nb", "8d", 0.1325, 0.6956, 0.9667], ["P", "8d", 0.1068, 0.6064, 0.3074], ["P", "8d", 0.1576, 0.6071, 0.6257], ["S", "4c", 0.0351, 0.25, 0.0604], ["S", "4c", 0.2002, 0.25, 0.4996], ["S", "4c", 0.2977, 0.25, 0.7404], ["S", "4c", 0.4388, 0.25, 0.1957], ["S", "8d", 0.005, 0.6645, 0.251], ["S", "8d", 0.0188, 0.6228, 0.7765], ["S", "8d", 0.0309, 0.5375, 0.2804], ["S", "8d", 0.2346, 0.5393, 0.6737], ["S", "8d", 0.2417, 0.1659, 0.1764], ["S", "8d", 0.2434, 0.6213, 0.1479]]}}, "notes_on_the_results": {"notes": ["The cell is over our size limit for HSE06 in VASP, which counts its volume, electrons and k-points."]}, "run_times": {"this_calculation": ["The learned potential PET-MAD, first guess at the structure, which DFT may not use (104 atoms): 31 s on 4 vCPUs (AMD EPYC).", "VASP, r²SCAN single point, 4 runs (104 atoms): from 59 min (4 k-points, spin-polarised, light settings) to 89 min (12 k-points) on 16 vCPUs (AMD EPYC), summing to 5.0 h.", "The learned potential PET-OMat, finite-difference Hessian to precondition DFT's relaxation, 3 runs (104 atoms): 25 to 43 s each on 4 vCPUs (AMD EPYC), summing to 1.7 min.", "VASP, r²SCAN relaxation, 3 runs (104 atoms, 4 k-points): from 3.6 h (3 steps) to 4.4 h (4 steps) on 32 vCPUs (Intel Xeon), summing to 12 h.", "Together these used 467 vCPU-hours."]}}